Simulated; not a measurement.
{"formula": "Hf2FePd", "space_group": "P4/mmm", "property": "magnetic ground state among collinear orders", "method": {"name": "r²SCAN", "program": "dft", "known_error": "On metals of V to Ni other than oxides and halides in our tests, it told rightly whether a magnet has a net moment or is an antiferromagnet in 82 of 96, made strong magnets' net moments 14% too large on average, and gave moments to 13 of 22 that have no magnetic order. Its competing phases and elements may have used any of our builds. Put on one zero, their energies agreed within 0.13 meV per atom in nine of ten, but about one magnetic run in fifty ended in another state."}, "notes": ["The moments are spins alone, and a site's is that within a sphere whose radius is about 0.4 of its atom's shortest bond.", "The values with spin–orbit coupling rest on a further run, with no atom moved and the spins started along c. All the others leave it out.", "r²SCAN puts the magnetic metals Cr, Fe and Co too low in energy beside many of their compounds, so one that has been made can seem unstable, most of all where that element is among its competing phases.", "Plain r²SCAN's moments in the antiferromagnetic metals that we tested were about right where the measured ones are large, but 1 to 2 μB too high where those are about 2 μB or less. Plain r²SCAN also gives moments, small or large, to many metals that have no magnetic order."], "caution": "Some of these results are doubtful; see the notes after them.", "values": {"magnetic_order": "antiferromagnetic", "kind_of_order_is_decided_in_this_method": true, "net_moment_μB_per_formula_unit": 0.0, "site_moments_μB": {"Fe": [1.79, -1.79]}, "with_spin_orbit": {"sizes_of_spin_moments_μB": {"Fe": 1.81}}, "without_it_on_the_same_k_points": {"sizes_of_spin_moments_μB": {"Fe": 1.8}}, "list_of_orders": [{"order": "the ground state's order (spins opposed in none of the Fe–Fe pairs at 3.30 Å and all at 4.55 Å)", "energy_meV_per_magnetic_atom": -9.9}, {"order": "parallel spins", "energy_meV_per_magnetic_atom": 0}, {"order": "spins opposed in none of the Fe–Fe pairs at 3.30 Å and half at 4.55 Å", "energy_meV_per_magnetic_atom": 63}, {"order": "spins opposed in half of the Fe–Fe pairs at 3.30 Å and all at 4.55 Å", "energy_meV_per_magnetic_atom": 73}, {"order": "spins opposed in all of the Fe–Fe pairs at 3.30 Å and none at 4.55 Å", "energy_meV_per_magnetic_atom": 106}]}, "structure": {"cell": {"a": 4.539, "c": 3.31}, "sites": [["Hf", "2e", 0, 0.5, 0.5], ["Fe", "1a", 0, 0, 0], ["Pd", "1c", 0.5, 0.5, 0]], "relaxed_in": "r²SCAN", "starting_structure": "a calculated one from the Alexandria database"}, "ground_state": {"method": "r²SCAN", "program": "dft", "energy_above_hull_meV_per_atom": 111}, "notes_on_the_results": {"notes": ["By their coarse meshes of k-points, the list's energies can be several meV off.", "Spins are parallel out to 3.31 Å, and opposed in all of the Fe–Fe pairs at 4.54 Å and in all at 5.62 Å. The spins form alternating (110) layers, 3.2 Å apart.", "This is the lowest state found from 14 collinear starts. The list's distances and energies, per Fe, are from rougher runs with fewer k-points, on the structure relaxed from parallel spins. With the two compared states relaxed and with the full k-points, this state lies 11.6 meV per Fe below parallel spins. The list leaves out further states, from +73 up."]}}